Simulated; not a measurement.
{"material": "amorphous SiO₂/largely crystalline HfO₂ with an oxide layer of 75% Ca and 25% Ra", "family": "dipole layers between amorphous silica and largely crystalline hafnia", "design": {"dopant": "Ca", "codopant": "Ra", "share": 25}, "added_cations_1e14_per_cm2": {"Ca": 5.44, "Ra": 1.81}, "method": "Learned potentials made this structure. NEP89 quenched the two films, and PET-MAD relaxed them, and then, with every mass set to 25 u, melted the middle of the stack at 5000 K, held it at 3200 K for 4.5 ps, cooled it to 1400 K in 9 ps and then to 100 K, and relaxed it. r²SCAN at 500 eV (PAW, Γ point, dipole correction) then relaxed it for up to 12 steps, towards 0.12 eV/Å. Atoms tagged 0 stayed where the potentials put them, and those tagged 2 moved as one body. The undoped stacks' and crystalline oxides' values were calculated beforehand in the DFT code, with the same PAW files. A threshold shift is the vacuum step of a blank, which is the same stack with a layer of HfO₂, less this stack's.", "check_against_measurements": "This method missed its check: for six elements, differences between mean shifts were 0.32 V off, where 0.25 was allowed and predicting no change gives 0.44. That supports a large change's direction, and not its size. The other quantities are unchecked. No measured shift was compared for Ca. No measured shift was compared for Ra.", "limits": "There is no silicon channel, gate metal or fixed charge, and the layer was put at the interface by hand. The potentials have no explicit long-range electrostatics. PET-MAD's energies favour large dipoles more than r²SCAN's do, so it probably exaggerates differences between layers. The slab's free faces can set its gap. The melt's height is fixed by an assumed volume for each oxide, which the added thickness mostly repeats.", "note": "This is one small glass. Its step scatters from glass to glass by 0.6 to 1.2 V, depending on the layer, so only the mean of many is a prediction. A state's shares are as the DFT code divides it among the atoms, and another division would give other shares.", "zero_of_the_shifts": "The blank only adds HfO₂ to HfO₂, which should shift nothing, yet its vacuum step lies 0.26 ± 0.05 V from that of the stack with no layer, for an unknown cause. So the zero of these shifts is unsure by about that much, and those from the blank were mostly more negative than the measured ones.", "threshold_shift_of_all_cells_V": {"mean": -1.107, "standard_error": 0.083, "cells": 127, "mean_from_the_stack_with_no_layer": -0.846}, "r2SCAN": {"vacuum_step_hafnia_less_silica_eV": -0.063, "slab_gap_eV": 3.934, "highest_filled_state_shares": {"O": 0.93, "Si": 0.0, "Hf": 0.04, "Ra": 0.02, "Ca": 0.01}, "lowest_empty_state_shares": {"O": 0.62, "Si": 0.19, "Hf": 0.03, "Ra": 0.05, "Ca": 0.11}, "threshold_shift_V": -1.359, "largest_force_left_eV_per_angstrom": 0.39, "dopants": {"Ca": {"effective_coordination_number": 4.76, "oxygen_bond_angstrom": 2.323, "share_of_its_oxygens_on_Si": 0.74, "share_of_its_oxygens_on_Hf": 0.39}, "Ra": {"effective_coordination_number": 5.21, "oxygen_bond_angstrom": 2.724, "share_of_its_oxygens_on_Si": 0.5, "share_of_its_oxygens_on_Hf": 0.6}}, "Si_O_Si_bridges": 40, "oxygens_on_one_Si": 15, "O_O_bonds": 0}, "structure_from_the_learned_potentials": {"cell_angstrom": [10.5, 10.5, 29.0], "elements": "O O Si O O O O O O Si Si O Si Si Si O O O Si O O O Si O O O Si Si O O Si O O O Si O Si O O Si O O O O O Si O Si O Si Si O O Si Si Si O O O O O Si O O O O Si Si O O O O Hf Hf O Hf O O Hf O Hf O O Hf Hf O Hf O Hf O O O O O O Hf O O O O O Hf O Hf O O Hf Hf O O Hf O O O O O O O O O Hf O O O O Hf O O Hf Hf Hf O O Hf O Hf Hf O O O O O Hf O Ra Ca O O Ca O O Ca Ca O O O O Ca Ra Ca", "tags": "1000010001111101010001000001111010010001110111011001110010010001001010101112121211112221212222111111221111212121222121221211221211112222222211221111111111111111", "positions_angstrom": [[5.257, 3.873, 10.201], [2.27, 1.735, 8.409], [4.449, 5.534, 6.212], [8.019, 7.15, 5.219], [8.524, 3.012, 6.444], [2.753, 4.9, 10.243], [5.318, 6.712, 5.471], [0.569, 9.319, 8.659], [6.514, 10.289, 7.709], [3.23, 0.883, 9.503], [1.194, 7.636, 12.292], [5.78, 8.414, 9.66], [0.101, 2.616, 14.868], [3.3, 8.693, 12.921], [6.81, 8.898, 8.527], [6.604, 3.121, 19.76], [5.598, 1.404, 5.846], [8.338, 9.07, 9.184], [6.651, 0.181, 6.111], [6.735, 7.722, 7.417], [9.37, 0.597, 7.863], [8.36, 4.974, 13.871], [8.494, 4.187, 7.556], [1.124, 5.967, 8.335], [9.398, 8.479, 6.91], [2.342, 7.92, 7.188], [1.857, 1.486, 6.822], [8.929, 2.86, 10.078], [4.824, 1.185, 9.765], [3.725, 9.463, 14.227], [9.124, 4.004, 12.859], [7.057, 4.287, 8.257], [3.723, 4.032, 12.45], [2.818, 5.676, 6.118], [5.484, 4.293, 8.601], [3.205, 0.823, 16.389], [4.62, 2.615, 6.344], [8.17, 0.663, 5.675], [8.886, 5.684, 7.14], [8.288, 7.904, 16.311], [2.59, 7.169, 13.108], [0.152, 4.517, 12.657], [1.88, 10.378, 6.59], [4.971, 6.202, 11.083], [8.512, 3.847, 11.325], [2.008, 6.27, 9.721], [4.791, 5.529, 7.807], [4.599, 7.681, 10.482], [5.91, 1.88, 12.137], [1.972, 9.331, 7.823], [1.638, 6.504, 6.868], [10.45, 4.023, 15.618], [10.1, 1.914, 10.606], [4.157, 4.795, 11.165], [9.27, 1.555, 6.54], [6.573, 7.714, 5.797], [1.02, 6.897, 10.841], [0.367, 1.914, 6.263], [4.869, 4.063, 5.612], [7.414, 2.11, 9.828], [4.868, 2.918, 7.946], [9.285, 6.987, 6.258], [3.149, 9.836, 8.815], [9.288, 2.516, 13.732], [9.59, 3.572, 8.584], [6.321, 9.27, 5.325], [5.96, 2.03, 10.594], [9.541, 9.507, 8.166], [4.409, 8.659, 11.749], [3.066, 2.214, 6.024], [3.238, 7.352, 9.633], [0.346, 6.641, 5.866], [4.835, 4.19, 19.622], [8.324, 4.242, 19.645], [6.974, 6.924, 16.34], [3.106, 0.688, 22.244], [3.111, 3.139, 19.877], [8.356, 9.78, 21.765], [4.867, 9.496, 19.696], [6.604, 7.374, 23.778], [10.088, 1.718, 18.272], [8.356, 5.683, 18.229], [10.096, 8.382, 19.789], [6.576, 1.683, 18.193], [10.105, 5.935, 22.255], [3.102, 4.561, 23.728], [8.359, 3.271, 23.351], [4.803, 5.661, 18.176], [4.857, 8.522, 23.349], [6.67, 0.418, 20.085], [1.357, 7.052, 21.962], [4.854, 1.806, 21.958], [4.856, 7.054, 21.96], [3.104, 9.812, 23.712], [4.745, 8.167, 17.962], [8.348, 9.635, 19.617], [8.212, 9.167, 15.371], [6.336, 1.305, 16.15], [8.374, 0.45, 18.073], [10.058, 3.13, 19.774], [10.104, 7.374, 23.778], [3.106, 5.935, 22.255], [4.969, 0.311, 18.242], [1.37, 4.193, 19.621], [10.067, 0.44, 20.073], [1.392, 2.792, 18.066], [6.605, 5.938, 22.252], [3.103, 1.612, 18.256], [10.11, 2.121, 23.771], [3.097, 8.36, 19.951], [8.356, 8.525, 23.35], [1.16, 0.285, 18.105], [8.361, 4.53, 21.772], [1.36, 1.805, 21.953], [1.351, 9.777, 21.764], [10.175, 1.454, 15.991], [6.608, 9.817, 23.721], [3.101, 5.662, 20.137], [4.861, 9.778, 21.766], [10.11, 4.564, 23.729], [1.332, 9.529, 19.649], [3.106, 2.118, 23.778], [6.606, 8.375, 19.784], [1.403, 5.653, 18.171], [4.851, 4.528, 21.772], [4.855, 3.271, 23.353], [8.359, 8.264, 17.954], [6.606, 4.564, 23.723], [3.098, 6.909, 18.563], [6.494, 6.876, 18.405], [10.19, 6.876, 18.424], [4.788, 2.852, 17.989], [8.354, 7.054, 21.961], [10.108, 0.686, 22.245], [6.606, 2.124, 23.774], [1.356, 8.521, 23.349], [6.606, 0.688, 22.246], [3.108, 7.372, 23.781], [10.105, 9.815, 23.72], [8.357, 1.805, 21.958], [1.448, 8.133, 17.986], [6.582, 5.647, 20.094], [1.358, 3.27, 23.351], [1.356, 4.526, 21.77], [4.234, 2.114, 14.236], [0.526, 0.024, 10.92], [1.868, 9.185, 12.139], [8.315, 2.998, 17.842], [1.551, 3.079, 11.827], [1.426, 2.181, 14.027], [10.135, 5.655, 20.093], [5.007, 9.834, 16.245], [0.049, 5.912, 14.434], [3.058, 0.396, 20.008], [9.682, 7.003, 16.264], [10.415, 7.756, 13.163], [2.457, 1.102, 10.885], [8.252, 4.671, 16.124], [1.22, 9.769, 15.694], [8.166, 0.814, 15.113]]}, "structure_after_r2SCAN": {"cell_angstrom": [10.5, 10.5, 29.0], "elements": "O O Si O O O O O O Si Si O Si Si Si O O O Si O O O Si O O O Si Si O O Si O O O Si O Si O O Si O O O O O Si O Si O Si Si O O Si Si Si O O O O O Si O O O O Si Si O O O O Hf Hf O Hf O O Hf O Hf O O Hf Hf O Hf O Hf O O O O O O Hf O O O O O Hf O Hf O O Hf Hf O O Hf O O O O O O O O O Hf O O O O Hf O O Hf Hf Hf O O Hf O Hf Hf O O O O O Hf O Ra Ca O O Ca O O Ca Ca O O O O Ca Ra Ca", "tags": "1000010001111101010001000001111010010001110111011001110010010001001010101112121211112221212222111111221111212121222121221211221211112222222211221111111111111111", "positions_angstrom": [[5.253, 3.833, 10.19], [2.27, 1.735, 8.409], [4.449, 5.534, 6.212], [8.019, 7.15, 5.219], [8.524, 3.012, 6.444], [2.752, 4.899, 10.174], [5.318, 6.712, 5.471], [0.569, 9.319, 8.659], [6.514, 10.289, 7.709], [3.15, 0.862, 9.543], [1.008, 7.664, 12.051], [5.75, 8.441, 9.657], [-0.417, 2.605, 14.45], [3.115, 8.517, 12.816], [6.81, 8.898, 8.527], [6.093, 3.222, 19.299], [5.598, 1.404, 5.846], [8.322, 9.066, 9.166], [6.651, 0.181, 6.111], [6.735, 7.722, 7.417], [9.37, 0.597, 7.863], [8.201, 5.327, 13.498], [8.494, 4.187, 7.556], [1.124, 5.967, 8.335], [9.398, 8.479, 6.91], [2.342, 7.92, 7.188], [1.857, 1.486, 6.822], [8.841, 2.893, 10.006], [4.753, 1.185, 9.825], [3.287, 9.206, 14.197], [8.897, 4.257, 12.54], [7.057, 4.287, 8.257], [3.662, 4.034, 12.379], [2.818, 5.676, 6.118], [5.484, 4.293, 8.601], [2.739, 1.111, 15.942], [4.62, 2.615, 6.344], [8.17, 0.663, 5.675], [8.886, 5.684, 7.14], [7.761, 8.05, 15.795], [2.313, 7.03, 12.914], [-0.023, 4.616, 12.403], [1.88, 10.378, 6.59], [4.993, 6.151, 10.974], [8.313, 4.064, 11.019], [1.986, 6.272, 9.696], [4.791, 5.529, 7.807], [4.598, 7.658, 10.476], [6.073, 1.726, 12.151], [1.972, 9.331, 7.823], [1.638, 6.504, 6.868], [10.246, 4.042, 15.154], [9.989, 2.027, 10.668], [4.152, 4.767, 11.098], [9.27, 1.555, 6.54], [6.573, 7.714, 5.797], [0.843, 6.829, 10.678], [0.367, 1.914, 6.263], [4.869, 4.063, 5.612], [7.37, 2.068, 9.762], [4.868, 2.918, 7.946], [9.285, 6.987, 6.258], [3.149, 9.836, 8.815], [8.768, 2.78, 13.388], [9.59, 3.572, 8.584], [6.321, 9.27, 5.325], [5.968, 1.939, 10.618], [9.541, 9.507, 8.166], [4.403, 8.501, 11.84], [3.066, 2.214, 6.024], [3.196, 7.37, 9.672], [0.346, 6.641, 5.866], [4.318, 4.313, 19.144], [7.817, 4.355, 19.166], [6.497, 6.999, 15.831], [2.583, 0.754, 21.761], [2.593, 3.23, 19.408], [7.833, 9.846, 21.282], [4.364, 9.582, 19.224], [6.081, 7.441, 23.296], [9.563, 1.81, 17.802], [7.866, 5.805, 17.754], [9.563, 8.471, 19.319], [6.106, 1.788, 17.779], [9.582, 6.002, 21.772], [2.579, 4.628, 23.246], [7.836, 3.337, 22.869], [4.274, 5.748, 17.631], [4.334, 8.589, 22.867], [6.137, 0.491, 19.629], [0.834, 7.118, 21.48], [4.331, 1.873, 21.476], [4.333, 7.12, 21.478], [2.58, 9.878, 23.229], [4.243, 8.278, 17.494], [7.822, 9.715, 19.157], [7.629, 9.33, 14.873], [5.877, 1.538, 15.718], [7.836, 0.581, 17.682], [9.54, 3.219, 19.304], [9.581, 7.44, 23.295], [2.583, 6.001, 21.773], [4.452, 0.453, 17.813], [0.844, 4.303, 19.134], [9.566, 0.513, 19.594], [0.872, 2.92, 17.596], [6.082, 6.004, 21.77], [2.546, 1.698, 17.874], [9.586, 2.188, 23.289], [2.585, 8.44, 19.48], [7.833, 8.592, 22.867], [0.697, 0.423, 17.666], [7.838, 4.596, 21.29], [0.837, 1.872, 21.47], [0.828, 9.844, 21.282], [9.51, 1.524, 15.557], [6.085, 9.884, 23.239], [2.588, 5.747, 19.631], [4.338, 9.845, 21.283], [9.587, 4.63, 23.247], [0.809, 9.618, 19.182], [2.583, 2.184, 23.296], [6.098, 8.454, 19.298], [0.878, 5.762, 17.655], [4.328, 4.594, 21.29], [4.332, 3.337, 22.871], [7.822, 8.394, 17.446], [6.083, 4.631, 23.241], [2.584, 7.026, 18.079], [5.979, 6.986, 17.887], [9.668, 7.001, 17.947], [4.269, 2.988, 17.532], [7.831, 7.121, 21.478], [9.585, 0.753, 21.763], [6.083, 2.191, 23.292], [0.833, 8.588, 22.867], [6.083, 0.755, 21.764], [2.585, 7.438, 23.298], [9.582, 9.882, 23.238], [7.834, 1.872, 21.476], [0.927, 8.244, 17.527], [6.043, 5.743, 19.58], [0.835, 3.337, 22.868], [0.833, 4.593, 21.287], [3.882, 3.148, 14.862], [0.436, 0.381, 11.667], [1.851, 9.091, 11.841], [7.819, 3.143, 17.384], [1.479, 3.212, 11.632], [0.72, 1.873, 13.503], [9.63, 5.745, 19.602], [4.536, 10.078, 15.786], [-0.143, 6.061, 14.176], [2.542, 0.456, 19.567], [9.181, 7.16, 15.785], [10.245, 7.989, 12.911], [2.356, 1.155, 10.889], [7.966, 4.808, 15.681], [0.746, 9.902, 15.249], [7.397, 0.994, 14.228]]}, "run_times": ["melt and quench of 2 cells with the learned potential PET-MAD, 64 runs (160 atoms): 3,443 to 6,582 s each on 4 vCPUs (AMD EPYC, Intel Xeon).", "r²SCAN relaxation, 127 runs (160 atoms): 231 to 2,718 s each on 16 vCPUs (AMD EPYC, Intel Xeon).", "HSE06 single point, 4 runs (160 atoms): 812 to 946 s each on 16 vCPUs (Intel Xeon)."]}